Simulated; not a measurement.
{"formula": "KAm2Cl6", "space_group": "P-31m", "property": "relaxed structure and formation energy", "method": {"name": "r²SCAN+rVV10", "program": "dft", "known_error": "On compounds of Pa to Cm in our tests, with or without rVV10, it missed over 50 measured formation enthalpies by 0.07 to 0.08 eV per atom and 147 volumes by 2.2% on average."}, "notes": ["DFT took every step of the relaxation. No distortion of lower symmetry was looked for, except any that an order of spins or orbitals brings, so the crystal may be unstable against one.", "The values with spin–orbit coupling rest on a further run, with no atom moved and the spins started along c. All the others leave it out. With Pa to Cm we haven't tested the coupling's effect on the formation energy against measurement, and it can differ much between functionals and between programs.", "The hull is built from a list of measured and predicted phases of these elements, in the same method. Most of those were relaxed by a learned potential and then loosely by DFT, which in a few left the potential's cell as it was.", "In our tests the cohesive energies of Th to Cm missed by up to 1 eV per atom.", "The density takes Am's mass number as 243.", "The formation energy is relative to bcc K, double hcp Am (antiferromagnetic in r²SCAN+rVV10, unlike the real metal) and Cl₂ molecules.", "Our list of phases has no other structure of this formula, so none was compared.", "Nearly all the compounds of Am from which the hull is built are copies of like elements' compounds, so a missing competing phase is likelier than usual.", "A partly filled 5f shell has several states in r²SCAN, and a calculation can end in one that is up to 0.1 eV per atom above the lowest, with another gap and another ranking of the magnetic orders. In our tests, r²SCAN's volumes for metals with moments on americium ran from 4 to 15% too large. In our tests against measurement, r²SCAN bound trivalent americium too weakly, by about 0.8 eV for each Am atom, and tetravalent by 0.4. So it can make americium divalent where it really isn't.", "The moments on americium are the spins alone, without the orbital moment. In trivalent americium, the usual kind, the orbital moment cancels the spin, so americium may really have no moment.", "Americium has no stable isotope, so this crystal is radioactive.", "Without a U, r²SCAN+rVV10 can turn an insulating oxide or halide with moments into a metal.", "r²SCAN+rVV10 can give a metal moments that are too large, or that the real one lacks, and can choose the wrong order."], "caution": "Some of these results are doubtful; see the notes after them.", "structure": {"cell": {"a": 7.32, "c": 6.252}, "sites": [["K", "1a", 0, 0, 0], ["Am", "2d", "1/3", "2/3", 0.5], ["Cl", "6k", 0.3614, 0, 0.2587]], "relaxed_in": "r²SCAN+rVV10", "before_relaxation": {"source": "a guess, made by putting other elements into another crystal's structure, with its cell estimated from like compounds, by learned potentials and a fit to DFT's volumes", "space_group": "P-31m", "cell": {"a": 7.17, "c": 6.708}, "sites": [["K", "1a", 0, 0, 0], ["Am", "2d", "1/3", "2/3", 0.5], ["Cl", "6k", 0.3589, 0, 0.2727]]}}, "values": {"formation_energy_eV_per_atom": -2.449, "energy_above_hull_meV_per_atom": 55, "cohesive_energy_eV_per_atom": 4.01, "band_gap_eV": 0.0, "states_at_fermi_level_per_eV_per_atom": 0.67, "unenhanced_sommerfeld_coefficient_mJ_per_K2_per_mol_of_atoms": 1.59, "density_g_per_cm3": 4.22, "volume_Å3_per_atom": 32.24, "magnetic_order": "ferromagnetic", "kind_of_order_is_decided_in_this_method": true, "net_moment_μB_per_formula_unit": 13.0, "formation_energy_with_spin_orbit_eV_per_atom": -2.443, "band_gap_with_spin_orbit_eV": 0.0, "states_at_fermi_level_with_spin_orbit_per_eV_per_atom": 1.14, "dimensions_of_bonding": 3, "is_polar": false, "nearest_neighbours_Å": {"Am–Cl": 2.79, "K–Cl": 3.1}, "neighbours": {"K": "6 Cl at 3.10 Å [KCl₆ octahedron, angles 85 to 95°]", "Am": "6 Cl at 2.79 Å [AmCl₆ octahedron, angles 81 to 93°]", "Cl": "2 Am at 2.79 Å (99° apart) and 1 K at 3.10 Å"}, "lowest_mixture_of_other_formulas": [{"formula": "K2AmCl5", "space_group": "Pnma", "share_of_atoms": 0.444, "formation_energy_eV_per_atom": -2.411, "structure_is_by_analogy": true}, {"formula": "Am2Cl5", "space_group": "C2/c", "share_of_atoms": 0.292, "formation_energy_eV_per_atom": -2.565, "structure_is_by_analogy": true}, {"formula": "Am6Cl13", "space_group": "C2/c", "share_of_atoms": 0.264, "formation_energy_eV_per_atom": -2.594, "structure_is_by_analogy": true}], "energy_above_that_mixture_meV_per_atom": 55}, "notes_on_the_results": {"notes": ["The states at the Fermi level are averaged over about 0.1 eV. Its bands overlap so little that this average may be what gives it most of them, so they and the Sommerfeld coefficient are only rough.", "Through its 6 Cl, Am shares edges with 3 Am. That count leaves out K.", "The relaxed crystal is itself among the listed phases, one built by analogy with a form of KPu₂Cl₆.", "Any gap is under 0.05 eV, as the valence and conduction bands touch or nearly do. DFT can miss strong correlation in the 5f bands of americium, so the real states at the Fermi level may be quite different.", "Spin–orbit coupling's change in the states at the Fermi level is so large that it may come from a sharp peak in the density of states, and is then unreliable."]}, "run_times": {"relaxation_and_ground_state": ["r²SCAN+rVV10 single point, 12 runs (9 atoms, spin-polarised): from 40 s (80 k-points, light settings) to 1.7 min (4×4×4 k-mesh, light settings) on 4 vCPUs (Intel Xeon), summing to 12 min.", "r²SCAN+rVV10 single point, 13 runs (spin-polarised): from 11 s (18 atoms, 48 k-points, light settings) to 2.4 min (18 atoms, 192 k-points) on 16 vCPUs, summing to 11 min.", "r²SCAN+rVV10 relaxation, 5 runs (spin-polarised): from 94 s (9 atoms, 150 k-points, 7 steps) to 19 min (9 atoms, 135 k-points, 15 steps) on 16 vCPUs (Intel Xeon), summing to 36 min.", "r²SCAN+rVV10 relaxation, with its SCF unconverged (9 atoms, 135 k-points, spin-polarised, 4 steps): 5.8 min on 16 vCPUs (Intel Xeon).", "r²SCAN+rVV10 single point with band energies, 2 runs (9 atoms, 300 k-points, spin-polarised): 3.4 min (bands at 55 k-points) and 5.0 min (bands at 218 k-points) on 16 vCPUs (Intel Xeon).", "r²SCAN+rVV10 single point with density of states (9 atoms, 64 k-points, 512-point k-mesh for the density of states, spin-polarised): 2.1 min on 16 vCPUs (Intel Xeon).", "r²SCAN+rVV10+SOC single point with density of states (9 atoms, 64 k-points, 512-point k-mesh for the density of states): 4.2 min on 16 vCPUs (Intel Xeon).", "Together these used 19 vCPU-hours."]}}